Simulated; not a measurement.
{"material": "amorphous Hf₄₈Al₄₀La₁₂ oxide", "family": "amorphous high-κ oxides", "design": {"base": "Hf", "second": "Al", "second_percent": 40, "third": "La", "third_percent": 12, "fourth": null, "fourth_percent": 0, "nitrogen": 0}, "nominal_atomic_percent": {"Al": 14.6, "Hf": 17.52, "La": 4.38, "O": 63.5}, "method": "One cell of this glass, which learned potentials quenched from the melt and DFT then relaxed. One cell's values scatter about the glass's. Springs kept the hot anions from pairing. So fast a quench leaves more disorder than a real glass has, and the composition may really crystallise or unmix. VASP then calculated the cells in r²SCAN+rVV10 at one k-point, without spin. A cell counts as relaxed if no force is over 0.15 eV/Å. A learned potential proposes how the ions follow a strain or a field, and directions in which it slides are pinned. That can leave one cell's modulus a fifth too high. The moduli are Voigt's averages, an upper bound. Neighbours are counted within 1.32 times the cation's usual distance to its three nearest anions, and their means are over the cations. The mean bond length averages each kind of bond's median. The formation energy is from the elements' crystals and molecules, whose runs had their own cutoff and k-meshes, with no correction. The electrons' responses are plain r²SCAN's. The spectrum is of independent electrons on a finer mesh, with the empty bands raised by HSE06's shift. Tauc's line is fitted where α is 30,000 to 200,000 per cm, and no gap is given where it ends well below the cells' lowest transitions. The index is at 633 nm, from ε∞ in a finite field, with that spectrum's dispersion.", "check_against_measurements": {"summary": "Against measurements on dense films and bulk glasses of oxides and oxynitrides, this method's mean error, and its root-mean-square error in a change, were: density 1% low and 5% (45 cases); Young's modulus 18% low and 21% (29 cases); index 1% high and 3% (34 cases); dielectric constant κ 3% low and 37% (76 cases); Tauc gap 13% low and 23% (31 cases, and 1 with no value). Over amorphous materials of all sorts, they were 1% high and 2% for 50 bond lengths, and 1% high and 13% for 53 coordination numbers. No formation energy or thermal conductivity was compared.", "properties": {"density": {"bar": "met", "least_change_taken_as_resolved": "12%"}, "Young's modulus": {"bar": "missed, with an error in a change of 21% (23% among films), against a bar of 11% and 64% for predicting no change", "least_change_taken_as_resolved": "26%"}, "refractive index": {"bar": "missed, with an error in a change of 4.1% among films, against a bar of 3.5% and 19% for predicting no change", "least_change_taken_as_resolved": "7%"}, "dielectric constant κ": {"bar": "missed, with an error in a change of 37% (45% among films), against a bar of 15% and 90% for predicting no change", "least_change_taken_as_resolved": "57%"}, "Tauc gap": {"bar": "missed, with an error in a change of 23%, against a bar of 9% and 39% for predicting no change", "least_change_taken_as_resolved": "26%"}, "mean bond length": {"bar": "missed, with an error in a change of 2.7% among films, against a bar of 2% and 22% for predicting no change", "least_change_taken_as_resolved": "4%"}, "mean coordination number": {"bar": "missed, with an error in a change of 13% (15% among films), against a bar of 10% and 69% for predicting no change", "least_change_taken_as_resolved": "17%"}}}, "atoms_in_the_cell": {"Al": 14, "Hf": 17, "La": 4, "O": 61}, "density_g_per_cm3": 6.858, "youngs_modulus_gpa": 129.156, "mean_coordination": 5.743, "mean_bond_length_angstrom": 2.091, "formation_energy_ev_per_atom": -3.531, "static_dielectric_constant": 15.427, "refractive_index": 1.93, "tauc_gap_ev": 5.707, "bulk_modulus_gpa": 115.822, "shear_modulus_gpa": 49.141, "electronic_dielectric_constant": 3.634, "hse06_gap_between_levels_at_gamma_ev": 5.627, "failures": [], "structure_from_the_learned_potential": {"cubic_cell_side_angstrom": 10.628, "positions_angstrom": {"Al": [[4.974, 7.921, 4.922], [2.061, 6.39, 4.429], [7.942, 0.235, 7.476], [9.213, 0.431, 10.447], [2.213, 3.401, 10.463], [10.571, 1.329, 7.387], [6.382, 9.552, 2.758], [7.243, 1.254, 4.383], [9.57, 6.15, 3.885], [1.837, 8.947, 3.579], [5.757, 1.597, 9.214], [9.788, 5.152, 0.586], [8.212, 3.967, 4.122], [7.697, 2.627, 1.553]], "Hf": [[0.992, 3.201, 4.741], [7.528, 4.639, 9.309], [9.559, 7.734, 9.492], [1.496, 0.87, 2.052], [2.965, 2.858, 7.272], [7.028, 6.738, 1.993], [2.562, 8.014, 9.856], [6.051, 9.204, 9.908], [4.834, 4.967, 0.185], [1.893, 5.634, 1.6], [6.199, 2.912, 6.633], [4.623, 1.705, 1.295], [1.705, 0.203, 9.654], [10.261, 8.097, 1.65], [3.967, 0.67, 4.387], [1.187, 8.822, 7.19], [7.608, 7.356, 6.94]], "La": [[4.015, 6.044, 7.439], [9.425, 9.235, 4.86], [10.36, 5.335, 6.964], [4.66, 4.213, 3.768]], "O": [[6.068, 7.969, 3.535], [9.85, 4.402, 4.573], [0.409, 6.588, 4.928], [10.467, 2.68, 6.321], [5.292, 0.289, 2.651], [2.57, 1.705, 0.316], [4.571, 8.091, 9.367], [2.577, 1.878, 5.456], [0.806, 4.299, 0.41], [2.753, 10.284, 3.098], [0.367, 9.66, 2.805], [5.726, 7.355, 6.416], [8.596, 6.834, 5.346], [5.544, 5.13, 8.858], [9.57, 5.537, 9.399], [8.849, 6.841, 0.701], [7.612, 8.057, 8.991], [7.907, 5.4, 7.521], [0.819, 7.184, 0.219], [3.247, 4.051, 1.182], [5.99, 3.006, 2.067], [0.521, 1.997, 3.244], [1.431, 1.745, 8.3], [8.934, 7.762, 3.069], [7.709, 1.402, 6.131], [9.287, 9.301, 0.307], [6.873, 4.091, 5.188], [1.89, 4.417, 6.294], [5.058, 0.351, 10.433], [10.522, 5.848, 2.226], [4.698, 1.85, 7.748], [0.207, 0.842, 0.385], [7.955, 9.358, 6.593], [5.218, 2.924, 10.332], [1.742, 8.698, 5.27], [7.858, 1.18, 0.598], [7.647, 10.323, 3.727], [2.128, 4.785, 3.57], [1.975, 7.095, 8.066], [2.4, 9.618, 0.454], [6.577, 8.723, 1.176], [8.543, 3.851, 0.552], [6.662, 0.104, 8.635], [9.961, 7.648, 7.486], [3.732, 6.607, 4.942], [8.013, 5.345, 3.062], [2.886, 3.99, 8.97], [9.291, 0.792, 8.589], [4.483, 9.574, 5.105], [0.079, 10.437, 6.541], [5.2, 5.752, 2.157], [7.081, 2.803, 8.488], [6.719, 5.717, 0.252], [3.315, 2.029, 2.843], [8.143, 2.401, 3.327], [4.485, 3.978, 6.317], [0.467, 9.203, 9.178], [2.664, 9.712, 8.254], [5.592, 1.832, 4.844], [3.261, 6.342, 0.165], [2.016, 7.37, 2.845]]}}, "structure_relaxed_by_dft": {"cubic_cell_side_angstrom": 10.618, "positions_angstrom": {"Al": [[4.972, 7.912, 4.915], [2.047, 6.392, 4.434], [7.94, 0.232, 7.465], [9.209, 0.426, 10.437], [2.209, 3.39, 10.45], [10.571, 1.336, 7.385], [6.377, 9.541, 2.752], [7.233, 1.256, 4.381], [9.551, 6.144, 3.877], [1.849, 8.944, 3.568], [5.762, 1.59, 9.21], [9.781, 5.148, 0.586], [8.199, 3.967, 4.107], [7.69, 2.619, 1.549]], "Hf": [[0.993, 3.22, 4.739], [7.525, 4.634, 9.309], [9.551, 7.731, 9.49], [1.485, 0.882, 2.056], [2.973, 2.858, 7.266], [7.026, 6.734, 1.974], [2.55, 7.999, 9.846], [6.042, 9.187, 9.888], [4.821, 4.963, 0.175], [1.892, 5.618, 1.6], [6.209, 2.93, 6.635], [4.622, 1.695, 1.301], [1.719, 0.201, 9.659], [10.272, 8.089, 1.653], [3.959, 0.677, 4.399], [1.183, 8.818, 7.184], [7.602, 7.339, 6.937]], "La": [[4.004, 6.044, 7.424], [9.413, 9.203, 4.853], [10.352, 5.331, 6.965], [4.648, 4.199, 3.766]], "O": [[6.062, 7.959, 3.528], [9.834, 4.397, 4.57], [0.391, 6.584, 4.915], [10.468, 2.709, 6.347], [5.279, 0.28, 2.659], [2.576, 1.701, 0.324], [4.559, 8.066, 9.353], [2.562, 1.888, 5.456], [0.803, 4.287, 0.415], [2.748, 10.294, 3.103], [0.372, 9.656, 2.8], [5.717, 7.346, 6.409], [8.57, 6.835, 5.325], [5.542, 5.12, 8.84], [9.566, 5.534, 9.389], [8.846, 6.836, 0.698], [7.595, 8.037, 8.983], [7.9, 5.369, 7.501], [0.808, 7.166, 0.204], [3.242, 4.04, 1.18], [5.988, 2.988, 2.07], [0.511, 2.008, 3.253], [1.451, 1.736, 8.294], [8.932, 7.753, 3.058], [7.706, 1.408, 6.13], [9.292, 9.291, 0.303], [6.853, 4.092, 5.159], [1.901, 4.436, 6.289], [5.044, 0.344, 10.416], [10.506, 5.841, 2.218], [4.704, 1.856, 7.741], [0.209, 0.856, 0.38], [7.94, 9.343, 6.589], [5.226, 2.92, 10.325], [1.729, 8.675, 5.257], [7.85, 1.169, 0.601], [7.632, 10.311, 3.734], [2.116, 4.781, 3.575], [1.968, 7.087, 8.052], [2.391, 9.593, 0.472], [6.575, 8.719, 1.167], [8.527, 3.85, 0.55], [6.667, 0.098, 8.63], [9.941, 7.651, 7.472], [3.724, 6.608, 4.925], [8.012, 5.341, 3.046], [2.903, 3.989, 8.968], [9.295, 0.779, 8.583], [4.468, 9.56, 5.104], [0.086, 10.439, 6.528], [5.195, 5.74, 2.15], [7.085, 2.792, 8.494], [6.706, 5.721, 0.238], [3.316, 2.038, 2.852], [8.136, 2.397, 3.321], [4.483, 3.977, 6.308], [0.475, 9.198, 9.168], [2.663, 9.7, 8.251], [5.586, 1.832, 4.85], [3.25, 6.335, 0.174], [1.987, 7.364, 2.832]]}}, "run_times": ["melt and quench on the learned potential PET-MAD-S 1.6 (with VASP's single points, to correct its pressure), 6 runs (96 to 101 atoms): 5,399 to 7,062 s each on 4 vCPUs (AMD EPYC).", "r²SCAN+rVV10 relaxation in VASP, 6 runs (96 to 101 atoms): 299 to 5,602 s each on 16 vCPUs (AMD EPYC, Intel Xeon).", "r²SCAN response to a field in VASP, 4 runs (96 to 101 atoms): 943 to 2,367 s each on 16 vCPUs (AMD EPYC, Intel Xeon).", "r²SCAN+rVV10 force constants in VASP, 4 runs (96 to 101 atoms): 658 to 1,831 s each on 16 vCPUs (AMD EPYC).", "r²SCAN+rVV10 elastic constants in VASP, 6 runs (96 to 101 atoms): 1,105 to 2,067 s each on 16 vCPUs (AMD EPYC, Intel Xeon).", "HSE06 levels in VASP, 4 runs (96 to 101 atoms): 240 to 311 s each on 16 vCPUs (AMD EPYC).", "r²SCAN optical spectrum in VASP, 4 runs (96 to 101 atoms): 717 to 922 s each on 16 vCPUs (AMD EPYC, Intel Xeon)."]}